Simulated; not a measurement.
{"material": "amorphous Si₀.₉Sc₀.₁O₁.₉₅ on monolayer WS₂", "family": "amorphous insulators on monolayer channels", "design": {"channel": "WS2", "host": "Si", "guest": "Sc", "share": 0.1, "nitrogen": 0}, "what": "one periodic stack of amorphous Si₀.₉Sc₀.₁O₁.₉₅ and monolayer WS₂, with two interfaces", "formula": "Sc4W12H8O88S24Si39", "method": "A stack is periodic, with one perfect trigonal prismatic sheet of 12 formula units between the two faces of a film of the insulator. The film was melted and quenched alone by the learned potential PET-MAD, with every mass set to 25 u, and four hydrogens on each face, which extra anions balance (two H₂O in an oxide). Restraints kept it within 21 Å, the anions apart, and each hydrogen on an anion near its face. That potential, with D3's dispersion, laid the sheet on the film and set the stack's height. Then r²SCAN+rVV10 relaxed its atoms for up to about eight steps at Γ, and r²SCAN at one other k-point lined up the sheet and the film's middle by the potentials at their atoms. The insulator's edges are medians over 6 cells of the glass alone, which PET-MAD quenched and r²SCAN relaxed. They are from PBE0 with 1/ε∞ of exact exchange, in one snapshot of PET-MAD's zero-point and 300 K vibrations. The sheet is cut from the 2H crystal, as r²SCAN+rVV10 relaxes that. Its edges are the free sheet's in HSE06, each moved as spin–orbit coupling moves r²SCAN's. The code is our DFT code, but for the crystal, the spin–orbit shifts and the glass's ε∞, which are VASP's.", "check_against_measurements": {"summary": "This method failed its check, against 20 barriers for holes by photoemission on MoS₂ and WS₂ of one or more layers. A change of insulator was 1.31 eV off (root mean square), where 0.5 was allowed and predicting no change gives 1.28. The values were 1.0 eV off, and the worst, one each of TiO₂ and ZnO, 2.5 eV. Three changes of channel on silica were 0.95 eV off, against 0.57. Six conduction edges by internal photoemission were from 0.4 eV too low to 1.4 eV too high. These figures are from before hydrogen was tethered to the anions in the melt. The channel's gap, which the barrier for electrons subtracts, is unchecked, as are the density, the permittivity and the bonds.", "properties": {}}, "caveats": ["The barriers rest on the dipoles of the film's faces, which the potential and the assumed amount of hydrogen set, and the standard errors leave that out. The potential feels no long-range field, and nothing keeps a film unpolarised. So a stack's barriers are for the film's middle, between faces whose own can differ by 2 eV. An insulator that is grown on a sheet may meet it quite differently, and its screening of the sheet's gap isn't included.", "A stack has a gap if r²SCAN gives it over 0.3 eV at its one k-point. The others are averaged in, and the mean is unsound if they are the majority.", "By our own rule, a cell is partly crystallised if its cations' strongest Bragg peak is over half a perfect crystal's. Glassy ones have 0.15 to 0.4 of it, and some lie between.", "The hybrid's gaps of these glasses can miss those of real films by about 2 eV either way. Silica's is 9.9 eV against a measured 8.9 (Afanas'ev and Stesmans, 2000).", "The quick quench leaves defects in some films, such as molecules of water, or silicon with under four anions."], "against_photoemission": "This very pair wasn't compared. In the check's SiO₂ on monolayer WS₂, the barrier for holes is 0.97 eV above one group's measured value. In the check's SiO₂ on multilayer WS₂, the insulator's conduction edge over the channel's valence edge is 0.59 eV above one group's measured value, and the barrier for holes is 0.85 eV above one group's measured value. This design may miss by another amount.", "this_stack": {"electron_barrier_ev": 2.139, "hole_barrier_ev": 4.899, "r2scan_gap_at_one_k_point_ev": 2.019}, "mean_of_all_stacks": {"electron_barrier_ev": 2.662, "hole_barrier_ev": 4.376, "percent_with_a_gap": 93.75}, "partly_crystallised": false, "strongest_bragg_peak_of_the_cations": 0.162, "closest_pair_across_without_hydrogen": {"atoms": "S–O", "angstrom": 2.88}, "hydrogens_on_no_anion": 0, "oxygens_with_two_or_more_hydrogens": 1, "silicons_with_under_four_anions": 0, "quench_ps": 13.8, "structure_from_learned_potential": {"lattice_angstrom": [[10.97, 0.0, 0.0], [-5.485, 9.5, 0.0], [0.0, 0.0, 27.387]], "sites_fractional": [["W", 0.1768, 0.6493, 0.0525], ["S", 0.8441, 0.3164, 0.9955], ["S", 0.8433, 0.3153, 0.1095], ["W", 0.3434, 0.982, 0.0523], ["S", 0.0094, 0.6494, 0.996], ["S", 0.0104, 0.6484, 0.1101], ["W", 0.1766, 0.1492, 0.0529], ["S", 0.8443, 0.8146, 0.9973], ["S", 0.8432, 0.816, 0.1104], ["W", 0.3437, 0.4827, 0.0526], ["S", 0.0098, 0.1485, 0.9957], ["S", 0.01, 0.1495, 0.1096], ["W", 0.5105, 0.8161, 0.0523], ["S", 0.1768, 0.4822, 0.9954], ["S", 0.1766, 0.4825, 0.1092], ["W", 0.5097, 0.3152, 0.0526], ["S", 0.1756, 0.9819, 0.996], ["S", 0.1784, 0.9837, 0.11], ["W", 0.6767, 0.6483, 0.0531], ["S", 0.3431, 0.3156, 0.9957], ["S", 0.3435, 0.3164, 0.1097], ["W", 0.8438, 0.9826, 0.053], ["S", 0.5114, 0.6492, 0.9955], ["S", 0.5105, 0.6501, 0.1092], ["W", 0.6772, 0.1491, 0.0522], ["S", 0.3437, 0.8159, 0.9952], ["S", 0.3442, 0.8161, 0.1094], ["W", 0.8435, 0.4823, 0.0528], ["S", 0.5101, 0.1493, 0.9951], ["S", 0.5107, 0.1482, 0.1086], ["W", 0.0109, 0.8155, 0.0536], ["S", 0.6765, 0.4821, 0.9959], ["S", 0.6759, 0.4813, 0.1099], ["W", 0.0101, 0.3156, 0.0525], ["S", 0.6784, 0.9829, 0.9957], ["S", 0.6765, 0.9828, 0.1095], ["O", 0.2941, 0.5362, 0.7345], ["O", 0.5942, 0.7935, 0.5674], ["O", 0.0165, 0.8406, 0.2603], ["Si", 0.0413, 0.7735, 0.6342], ["O", 0.832, 0.811, 0.8151], ["Si", 0.0195, 0.9454, 0.3044], ["Si", 0.5562, 0.8665, 0.2807], ["O", 0.9082, 0.6412, 0.6143], ["Si", 0.4197, 0.6244, 0.6958], ["Si", 0.5034, 0.1839, 0.7388], ["Si", 0.1676, 0.9851, 0.4806], ["O", 0.045, 0.0157, 0.5026], ["O", 0.0423, 0.8642, 0.8806], ["O", 0.5988, 0.1874, 0.8474], ["O", 0.0353, 0.3389, 0.3904], ["O", 0.2665, 0.6094, 0.8215], ["O", 0.4883, 0.584, 0.8039], ["O", 0.5779, 0.8718, 0.8895], ["Si", 0.4705, 0.2178, 0.8513], ["Si", 0.4363, 0.2874, 0.247], ["O", 0.7617, 0.9262, 0.6377], ["Si", 0.7338, 0.8505, 0.3555], ["O", 0.9241, 0.3477, 0.5623], ["O", 0.1522, 0.057, 0.8165], ["Si", 0.1922, 0.7887, 0.5403], ["O", 0.6967, 0.9362, 0.3146], ["Si", 0.8737, 0.8159, 0.871], ["O", 0.6741, 0.6474, 0.621], ["O", 0.1374, 0.3395, 0.3077], ["O", 0.1663, 0.0047, 0.3306], ["O", 0.0211, 0.4549, 0.4732], ["O", 0.3553, 0.6315, 0.6428], ["O", 0.5844, 0.9899, 0.4372], ["O", 0.5606, 0.3628, 0.6352], ["O", 0.9054, 0.1994, 0.6465], ["O", 0.5292, 0.0682, 0.7613], ["O", 0.4088, 0.2122, 0.7883], ["O", 0.6345, 0.3395, 0.7332], ["O", 0.4196, 0.1382, 0.6881], ["O", 0.6057, 0.5873, 0.5238], ["O", 0.9927, 0.2103, 0.4705], ["Si", 0.8117, 0.0503, 0.6765], ["Si", 0.2394, 0.1916, 0.7817], ["O", 0.9904, 0.1435, 0.5647], ["O", 0.5338, 0.3766, 0.8726], ["Si", 0.4699, 0.5725, 0.2433], ["O", 0.776, 0.9823, 0.5003], ["Si", 0.5219, 0.6724, 0.5245], ["O", 0.1218, 0.6225, 0.5483], ["O", 0.719, 0.5203, 0.8065], ["O", 0.474, 0.1899, 0.2104], ["O", 0.0826, 0.2891, 0.2146], ["Si", 0.5515, 0.93, 0.747], ["O", 0.8747, 0.8539, 0.3364], ["O", 0.5464, 0.7747, 0.7161], ["Si", 0.0393, 0.9839, 0.7095], ["Sc", 0.1132, 0.0352, 0.5822], ["O", 0.1087, 0.7374, 0.6806], ["Si", 0.4303, 0.1983, 0.6322], ["Si", 0.607, 0.1489, 0.4406], ["O", 0.1804, 0.1297, 0.7275], ["O", 0.2747, 0.1678, 0.6182], ["O", 0.1546, 0.8569, 0.5897], ["O", 0.4238, 0.768, 0.3167], ["Si", 0.184, 0.3695, 0.3654], ["O", 0.5665, 0.7485, 0.2435], ["O", 0.2953, 0.5393, 0.3759], ["Si", 0.3249, 0.5159, 0.7915], ["Si", 0.7036, 0.4998, 0.8659], ["O", 0.8524, 0.518, 0.5189], ["O", 0.3546, 0.5888, 0.5423], ["O", 0.8524, 0.2184, 0.8726], ["Si", 0.1241, 0.2348, 0.2645], ["O", 0.2535, 0.8618, 0.8342], ["O", 0.7815, 0.2501, 0.4369], ["O", 0.5896, 0.6973, 0.3623], ["Si", 0.3105, 0.5206, 0.5965], ["O", 0.4071, 0.4498, 0.6032], ["O", 0.04, 0.9253, 0.6529], ["O", 0.1146, 0.8214, 0.4958], ["O", 0.4151, 0.5281, 0.2984], ["Si", 0.4289, 0.6346, 0.3419], ["O", 0.826, 0.3557, 0.7941], ["Si", 0.7684, 0.447, 0.7653], ["Si", 0.4306, 0.0631, 0.5365], ["O", 0.6788, 0.0357, 0.7055], ["Sc", 0.7855, 0.6211, 0.5547], ["Si", 0.5399, 0.4982, 0.6384], ["O", 0.4475, 0.1891, 0.2943], ["O", 0.545, 0.9998, 0.258], ["O", 0.3329, 0.0959, 0.8786], ["O", 0.5151, 0.1773, 0.4028], ["O", 0.1503, 0.3954, 0.6052], ["O", 0.1004, 0.671, 0.7743], ["O", 0.9146, 0.0215, 0.7132], ["O", 0.5292, 0.4575, 0.2351], ["Si", 0.7258, 0.8092, 0.5979], ["O", 0.764, 0.9139, 0.4104], ["Si", 0.9416, 0.0833, 0.507], ["O", 0.8456, 0.9261, 0.9016], ["Si", 0.9764, 0.4857, 0.5258], ["O", 0.2736, 0.2487, 0.248], ["O", 0.3617, 0.8899, 0.5351], ["O", 0.7928, 0.4239, 0.8826], ["Si", 0.0249, 0.7073, 0.7319], ["Sc", 0.3256, 0.1446, 0.3723], ["O", 0.8657, 0.8391, 0.5683], ["O", 0.6321, 0.9117, 0.7941], ["O", 0.7687, 0.6512, 0.8918], ["O", 0.2861, 0.0761, 0.5247], ["Si", 0.9893, 0.2754, 0.5963], ["O", 0.3746, 0.8204, 0.7562], ["O", 0.4995, 0.5301, 0.692], ["Si", 0.1907, 0.9611, 0.8528], ["O", 0.218, 0.0256, 0.4279], ["O", 0.2588, 0.282, 0.3801], ["O", 0.2917, 0.9265, 0.2444], ["O", 0.8702, 0.5692, 0.7282], ["O", 0.5422, 0.7543, 0.4731], ["Si", 0.2569, 0.7434, 0.7975], ["Si", 0.6633, 0.9082, 0.4549], ["O", 0.0153, 0.8495, 0.7417], ["O", 0.0088, 0.0742, 0.2773], ["O", 0.2495, 0.3387, 0.7973], ["Si", 0.4393, 0.0653, 0.2529], ["Si", 0.7717, 0.2911, 0.849], ["O", 0.4769, 0.1203, 0.5919], ["Sc", 0.6577, 0.7509, 0.7802], ["Si", 0.9504, 0.3129, 0.4406], ["O", 0.5541, 0.1487, 0.4983], ["O", 0.35, 0.541, 0.2032], ["H", 0.1964, 0.909, 0.2498], ["H", 0.0038, 0.3044, 0.2165], ["H", 0.9428, 0.8097, 0.2365], ["H", 0.2619, 0.4519, 0.2037], ["H", 0.8359, 0.1267, 0.8632], ["H", 0.5825, 0.8894, 0.8542], ["H", 0.7462, 0.9021, 0.9019], ["H", 0.4947, 0.7821, 0.895]]}, "structure_after_r2scan": {"lattice_angstrom": [[10.97, 0.0, 0.0], [-5.485, 9.5, 0.0], [0.0, 0.0, 27.387]], "sites_fractional": [["W", 0.2273, 0.6304, 0.055], ["S", 0.8931, 0.2968, 0.9979], ["S", 0.8952, 0.2973, 0.1126], ["W", 0.3947, 0.964, 0.0557], ["S", 0.0603, 0.6309, 0.9981], ["S", 0.0615, 0.6294, 0.1131], ["W", 0.2275, 0.1304, 0.0555], ["S", 0.8954, 0.7964, 0.9997], ["S", 0.8945, 0.7968, 0.1138], ["W", 0.3944, 0.4641, 0.055], ["S", 0.0602, 0.1283, 0.9979], ["S", 0.0616, 0.1311, 0.1128], ["W", 0.561, 0.797, 0.0561], ["S", 0.2275, 0.4636, 0.9974], ["S", 0.2256, 0.4621, 0.111], ["W", 0.5606, 0.2968, 0.0558], ["S", 0.2274, 0.963, 0.9986], ["S", 0.2286, 0.9647, 0.1132], ["W", 0.7275, 0.6302, 0.0562], ["S", 0.3943, 0.2967, 0.9981], ["S", 0.3936, 0.2981, 0.1126], ["W", 0.8948, 0.9636, 0.0561], ["S", 0.5624, 0.6317, 0.9983], ["S", 0.5601, 0.6296, 0.1131], ["W", 0.7275, 0.1306, 0.0558], ["S", 0.3954, 0.7979, 0.9982], ["S", 0.3933, 0.7963, 0.113], ["W", 0.8943, 0.4639, 0.0555], ["S", 0.561, 0.1307, 0.9982], ["S", 0.5614, 0.1302, 0.1129], ["W", 0.0616, 0.7968, 0.0563], ["S", 0.7269, 0.464, 0.9986], ["S", 0.7275, 0.463, 0.1132], ["W", 0.0603, 0.2959, 0.0547], ["S", 0.728, 0.9641, 0.9996], ["S", 0.7278, 0.9641, 0.1135], ["O", 0.2796, 0.5318, 0.733], ["O", 0.5787, 0.8007, 0.5674], ["O", 0.0005, 0.8434, 0.2601], ["Si", 0.0274, 0.7819, 0.6333], ["O", 0.8159, 0.8199, 0.819], ["Si", 0.0035, 0.9483, 0.3037], ["Si", 0.5439, 0.8654, 0.2802], ["O", 0.895, 0.6501, 0.6126], ["Si", 0.4061, 0.6258, 0.6955], ["Si", 0.4865, 0.1856, 0.7367], ["Si", 0.1496, 0.9899, 0.4789], ["O", 0.0295, 0.0247, 0.5005], ["O", 0.036, 0.8595, 0.8784], ["O", 0.5907, 0.1942, 0.8402], ["O", 0.0206, 0.342, 0.3892], ["O", 0.2444, 0.6052, 0.8188], ["O", 0.4715, 0.5848, 0.8031], ["O", 0.6192, 0.9521, 0.8893], ["Si", 0.4622, 0.2216, 0.8488], ["Si", 0.419, 0.2824, 0.2453], ["O", 0.7477, 0.9299, 0.6379], ["Si", 0.7208, 0.8551, 0.3563], ["O", 0.9105, 0.3544, 0.5605], ["O", 0.1415, 0.0556, 0.8154], ["Si", 0.1744, 0.7944, 0.5392], ["O", 0.6815, 0.9394, 0.3158], ["Si", 0.8676, 0.8147, 0.8732], ["O", 0.6605, 0.6538, 0.6195], ["O", 0.1277, 0.3437, 0.3067], ["O", 0.1507, 0.0082, 0.3298], ["O", 0.0068, 0.4636, 0.4711], ["O", 0.3408, 0.6353, 0.6429], ["O", 0.5704, 0.9969, 0.4356], ["O", 0.5477, 0.3687, 0.6318], ["O", 0.8849, 0.2048, 0.6447], ["O", 0.4993, 0.0603, 0.7576], ["O", 0.3956, 0.2167, 0.7861], ["O", 0.6211, 0.3388, 0.7316], ["O", 0.4043, 0.1457, 0.6855], ["O", 0.5913, 0.5967, 0.5233], ["O", 0.9773, 0.2202, 0.4708], ["Si", 0.7952, 0.0561, 0.6758], ["Si", 0.2248, 0.1919, 0.7812], ["O", 0.9753, 0.1499, 0.564], ["O", 0.5269, 0.379, 0.871], ["Si", 0.4623, 0.5719, 0.245], ["O", 0.7595, 0.9911, 0.5003], ["Si", 0.5064, 0.6805, 0.5242], ["O", 0.1052, 0.6283, 0.547], ["O", 0.71, 0.5244, 0.8042], ["O", 0.4512, 0.1801, 0.2092], ["O", 0.0659, 0.2911, 0.2142], ["Si", 0.5305, 0.9272, 0.7456], ["O", 0.8614, 0.8583, 0.3373], ["O", 0.5326, 0.7762, 0.7158], ["Si", 0.0224, 0.9891, 0.7083], ["Sc", 0.1003, 0.0425, 0.5801], ["O", 0.0952, 0.7466, 0.6798], ["Si", 0.4159, 0.2048, 0.6298], ["Si", 0.5927, 0.1557, 0.439], ["O", 0.1659, 0.1309, 0.7269], ["O", 0.2605, 0.1756, 0.6158], ["O", 0.142, 0.8643, 0.5891], ["O", 0.4106, 0.7649, 0.3157], ["Si", 0.1697, 0.3716, 0.3645], ["O", 0.5611, 0.7483, 0.2451], ["O", 0.2826, 0.54, 0.3756], ["Si", 0.3076, 0.5142, 0.7906], ["Si", 0.6969, 0.4996, 0.8638], ["O", 0.8355, 0.5218, 0.5176], ["O", 0.3392, 0.5956, 0.5422], ["O", 0.8419, 0.2095, 0.8588], ["Si", 0.1094, 0.2369, 0.2634], ["O", 0.2484, 0.8645, 0.8324], ["O", 0.7668, 0.2579, 0.4359], ["O", 0.5772, 0.7031, 0.3652], ["Si", 0.2952, 0.5259, 0.5963], ["O", 0.3924, 0.4555, 0.602], ["O", 0.0261, 0.9334, 0.6514], ["O", 0.0922, 0.8266, 0.4962], ["O", 0.414, 0.528, 0.3008], ["Si", 0.4184, 0.6351, 0.3425], ["O", 0.8225, 0.3645, 0.7889], ["Si", 0.7568, 0.4508, 0.7621], ["Si", 0.4136, 0.0679, 0.5344], ["O", 0.6617, 0.0378, 0.7053], ["Sc", 0.7719, 0.6288, 0.5526], ["Si", 0.5267, 0.5038, 0.6365], ["O", 0.4317, 0.187, 0.2932], ["O", 0.5299, 0.9969, 0.2571], ["O", 0.3268, 0.098, 0.8761], ["O", 0.5009, 0.1843, 0.4014], ["O", 0.1346, 0.4006, 0.6051], ["O", 0.0813, 0.6783, 0.7737], ["O", 0.9032, 0.0337, 0.7117], ["O", 0.515, 0.4527, 0.2345], ["Si", 0.7117, 0.8159, 0.597], ["O", 0.7527, 0.9217, 0.411], ["Si", 0.9256, 0.0911, 0.5062], ["O", 0.8507, 0.9202, 0.9097], ["Si", 0.9611, 0.4917, 0.5239], ["O", 0.2577, 0.2483, 0.2466], ["O", 0.3438, 0.8946, 0.5327], ["O", 0.7867, 0.4229, 0.878], ["Si", 0.0069, 0.7121, 0.7304], ["Sc", 0.3104, 0.1472, 0.3704], ["O", 0.8512, 0.8471, 0.5667], ["O", 0.6073, 0.9107, 0.7941], ["O", 0.763, 0.6481, 0.891], ["O", 0.2688, 0.0808, 0.5232], ["Si", 0.9734, 0.2815, 0.5954], ["O", 0.3532, 0.8128, 0.7524], ["O", 0.4879, 0.5336, 0.6904], ["Si", 0.1838, 0.9617, 0.8515], ["O", 0.2052, 0.0264, 0.4268], ["O", 0.2407, 0.2812, 0.3804], ["O", 0.275, 0.9188, 0.2481], ["O", 0.8543, 0.5726, 0.7241], ["O", 0.5271, 0.7628, 0.4729], ["Si", 0.2394, 0.7417, 0.7954], ["Si", 0.6488, 0.9159, 0.4544], ["O", 0.989, 0.8502, 0.7396], ["O", 0.9928, 0.0773, 0.2772], ["O", 0.2338, 0.3379, 0.7971], ["Si", 0.4221, 0.0603, 0.2526], ["Si", 0.7647, 0.2931, 0.8427], ["O", 0.4604, 0.1243, 0.5898], ["Sc", 0.6427, 0.7562, 0.7828], ["Si", 0.9358, 0.3203, 0.439], ["O", 0.5381, 0.1541, 0.4966], ["O", 0.339, 0.5481, 0.2078], ["H", 0.1797, 0.9032, 0.2511], ["H", 0.9905, 0.3115, 0.217], ["H", 0.9298, 0.8131, 0.2351], ["H", 0.2526, 0.4581, 0.2051], ["H", 0.7866, 0.1224, 0.8768], ["H", 0.594, 0.9305, 0.8545], ["H", 0.7638, 0.923, 0.9057], ["H", 0.5363, 0.8978, 0.9087]]}, "definitions": "The barrier for holes is the channel's valence edge less the insulator's, and that for electrons is the insulator's conduction edge less the channel's. By our own rule, the glass's valence edge passes over one filled level for every 20 anions, which in oxides usually puts it 0.2 to 0.7 eV under the highest, and with nitrogen can put it further. Its conduction edge passes over up to as many empty levels that are spread over fewer than ten atoms.", "run_times": ["r²SCAN and HSE06 on the channel in our DFT code, 2 runs (3 to 12 atoms): 22 to 28 s each on 16 vCPUs (AMD EPYC, Intel Xeon).", "melt, quench and vibrations of the glass with PET-MAD, 6 runs (115 atoms): 929 to 3,135 s each on 4 vCPUs (AMD EPYC, Intel Xeon).", "r²SCAN relaxation of the glass in our DFT code, 6 runs (115 atoms): 183 to 496 s each on 16 vCPUs (AMD EPYC, Intel Xeon).", "levels of the glass in our DFT code, once with HSE06 and twice with dielectric-dependent PBE0, 6 runs (115 atoms): 244 to 432 s each on 16 vCPUs (AMD EPYC, Intel Xeon).", "melt and quench of the film with PET-MAD, 16 runs (139 atoms): 1,006 to 2,471 s each on 4 vCPUs (AMD EPYC, Intel Xeon).", "relaxation of the sheet on the film with PET-MAD and D3, 16 runs (175 atoms): 314 to 818 s each on 4 vCPUs (AMD EPYC, Intel Xeon).", "r²SCAN+rVV10 relaxation of the stack in our DFT code, 16 runs (175 atoms): 59 to 220 s each on 16 vCPUs (AMD EPYC, Intel Xeon)."]}